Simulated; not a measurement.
{"formula": "Li2MgCdCl6", "space_group": "R3", "property": "spin–orbit splittings at the band edges", "method": {"name": "r²SCAN with spin–orbit coupling", "program": "dft", "known_error": "In our tests on 11 semiconductors with no atom heavier than tellurium, r²SCAN's split-off energies were typically 5% under the measured ones (in Carrier and Wei, arXiv:cond-mat/0403409), while its gaps are usually too narrow, and its spin splittings have had only one test against measurement (Sakano et al., arXiv:1205.3005)."}, "notes": ["The bands, and so the gap, were made self-consistent with spin–orbit coupling, with no atom moved.", "Coordinates of k are in the reciprocal axes of the conventional cell.", "The remaining notes are on the crystal's structure and ground state.", "The gap of a halide in r²SCAN is typically 25 to 35% too narrow, by our tests."], "values": {"r²SCAN_gap_without_the_coupling_eV": 4.66, "r²SCAN_gap_with_the_coupling_eV": 4.64, "valence_top_at": "near k = (0.14, 0.15, 0.05)", "conduction_bottom_at": "Γ", "valence_spin_splitting_meV": 21, "conduction_spin_splitting_meV": 0, "conduction_spin_splitting_coefficient_α_eV_Å": "under 0.05"}, "structure": {"cell": {"a": 6.401, "c": 17.587}, "sites": [["Li", "3a", 0, 0, 0], ["Li", "3a", 0, 0, 0.495], ["Mg", "3a", 0, 0, 0.6906], ["Cd", "3a", 0, 0, 0.1945], ["Cl", "9b", 0.0097, 0.312, 0.5985], ["Cl", "9b", 0.0153, 0.6723, 0.7618]], "relaxed_in": "r²SCAN", "starting_structure": "a calculated one from the Alexandria database"}, "ground_state": {"method": "r²SCAN", "program": "dft", "energy_above_hull_meV_per_atom": 23, "magnetic_order": "none"}, "notes_on_the_results": {"notes": ["Without the coupling, neither edge is a threefold level that lies clear of the other bands, so no split-off energy is given.", "Spins at the valence edge: the band's two branches lie 21 meV apart. The edge is a valley away from the k-points at which time reversal makes them meet, so it has no linear coefficient. Of such points the band comes nearest to the edge at Γ, 59 meV lower, near which its branches part by 2αk, with α of 0.13 eV Å across [0 0 1] and next to nothing along it.", "Spins at the conduction edge: the band's two branches lie within 1 meV of each other. Near Γ they have no splitting that is linear in k, or one with a coefficient under 0.05 eV Å. The fit gives about 0.005, which is too small to be resolved here."]}, "run_times": {"this_property": ["r²SCAN+SOC single point with band energies (10 atoms, 4×4×4 k-mesh, with a search for the band edges over many further k-points): 29 s on 16 vCPUs (Intel Xeon)."]}}